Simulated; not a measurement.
{"formula": "LuCuW2O8", "space_group": "P2/c", "property": "refractive index and optical absorption", "method": {"name": "r²SCAN by independent particles, moved to HSE06's gap, without excitons, local fields, phonons or spin–orbit coupling", "program": "dft", "known_error": "In our tests on 54 crystals with direct gaps over 1.2 eV, it missed the refractive index measured below the gap by 3% on average, while Abbe numbers were about a quarter too high, and absorption near the edge was often only half the measured."}, "notes": ["If p, d or f levels of W form a band edge, spin–orbit coupling mixes them, which can brighten a weak or forbidden transition, though not one that parity forbids.", "r²SCAN puts lutetium's filled 4f level too high, so it may form the valence top here or mix into it, where a real crystal's doesn't.", "The onsets share the error of HSE06's gap. In our tests on 25 oxides of early transition metals to which it gave 2 to 4 eV, HSE06 missed the measured gap, mostly an edge of absorption, by 0.4 eV on average, and was usually too wide.", "Coordinates of k are in the reciprocal axes of the conventional cell.", "The remaining notes are on the crystal's structure and ground state.", "r²SCAN binds monovalent Cu in oxides too weakly against divalent Cu and the metal, by about 0.1 eV for each Cu atom in our test against measurement. So it makes Cu₂O unstable against CuO and Cu, though the real one is stable.", "r²SCAN puts Cu's and Ag's filled d levels too high, so such a compound's gap is typically 0.8 to 1.5 eV too narrow, and can close."], "caution": "Some of these results are doubtful; see the notes after them.", "values": {"refractive_index_at_long_wavelengths": 2.44, "electronic_permittivity": 5.96, "refractive_index_at_589_nm": 2.8, "refractive_index_at_589_nm_by_polarisation": {"along b": 2.5, "at 36° from a": 2.83, "at 11° from c": 3.05}, "birefringence_at_long_wavelengths": 0.33, "birefringence_at_589_nm": 0.553, "abbe_number": null, "onset_of_direct_absorption_at_1_per_μm_eV": 2.3, "onset_above_band_gap_eV": 0.23, "onset_of_direct_absorption_at_10_per_μm_eV": 2.47, "direct_absorption_at_589_nm_per_μm": 0, "efficiency_of_an_ideal_solar_cell_0.5_μm_thick_by_direct_absorption_percent": 14.7}, "structure": {"cell": {"a": 4.976, "b": 5.868, "c": 10.822, "beta": 114.97}, "sites": [["Lu", "2e", 0, 0.1796, 0.25], ["Cu", "2f", 0.5, 0.7891, 0.25], ["W", "4g", 0.2358, 0.3228, 0.986], ["O", "4g", 0.1569, 0.4081, 0.6125], ["O", "4g", 0.2179, 0.135, 0.1132], ["O", "4g", 0.2714, 0.1303, 0.8645], ["O", "4g", 0.3413, 0.3891, 0.4031]], "relaxed_in": "r²SCAN", "starting_structure": "a measured one from the Crystallography Open Database"}, "ground_state": {"method": "r²SCAN", "program": "dft", "energy_above_hull_meV_per_atom": 5, "magnetic_order": "none"}, "notes_on_the_results": {"notes": ["Every transition is moved up by 1.02 eV, which makes the least direct gap 2.27 eV, as in HSE06. The band gap in HSE06 is 2.07 eV, and without phonons nothing is absorbed between the two.", "The transition across r²SCAN's least direct gap, at a point near k = (0.26, 0.5, 0.13), is weak: its Kane energy 2|p|²/m is 0.02 eV, as a mean over polarisations. No transition at that point up to 3.0 eV higher has a mean Kane energy of 1 eV.", "The polarisations' onsets lie close together: their spread, from where one reaches 1 per μm to where all do, is 0.05 eV.", "Up to 9 eV, the mean ε₂, smoothed, has peaks of 6.3 at 3.1 eV and 6.7 at 6.5 eV.", "The mean index rises by 0.4737 from 656 to 486 nm, for an Abbe number of 3.8, which doesn't count, since the crystal absorbs at or near those wavelengths.", "Sunlight (AM1.5G) offers 13.0 mA/cm² above the band gap of 2.07 eV, of which a film 500 nm thick on a mirror, with no reflection at its front, absorbs 9.0 by direct transitions. With only the radiative loss of a perfect absorber with that gap, a film's efficiency would be 14.7%.", "Spin–orbit coupling, which is left out, narrows the least direct gap by 0.06 eV, and may move the onsets by as much."]}, "run_times": {"this_property": ["HSE06 single point with band energies (24 atoms, 60 k-points, bands at 8 k-points): 78 s on 16 vCPUs (AMD EPYC).", "r²SCAN single point with independent-particle optics, 2 runs (24 atoms, 75 k-points): 48 s (1 k-point for the optics, 61 empty bands) and 15 min (95 empty bands) on 4 vCPUs (AMD EPYC).", "Together these used 86 vCPU-minutes."]}}